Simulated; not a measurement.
{"property": "hyperfine couplings of a paramagnetic defect, as ESR and ENDOR would see them", "host": "hexagonal La₂O₃", "formula": "La2O3", "defect": "N on a site of O next to a vacancy of La", "symbol": "N_O–v_La", "charge": 1, "spin_S": "1/2", "lies_on": "site 2 of O's 2 kinds (4 La at a mean 2.39 Å in the crystal)", "method": "Every coupling is calculated by DFT, and not measured, in the plane-wave PAW program VASP 6.6.1 (a patched build), with the tensors as in Szász, Hornos, Marsman and Gali (Phys. Rev. B 88, 075202). Each is under its method's name: the screened hybrid HSE06; DD-PBE0, an unscreened hybrid with a share of 1/ε∞ = 0.225 of exact exchange (with ε∞ from r²SCAN in our DFT code); the meta-GGA r²SCAN; or the GGA PBEsol. With less exact exchange a trapped carrier tends to spread further. The cell has 120 sites, on r²SCAN's lattice from our DFT code, with the Γ point alone, a cutoff of 400 eV and the PAW files La_GW, N and O. The starting structure and the spin came from an earlier search over sites, shapes and spins, in r²SCAN and HSE06 in our DFT code. HSE06 relaxed it at that spin, aiming at forces under 0.05 eV/Å. Each method was then made self-consistent at that one structure and spin, from HSE06's orbitals. The contact term includes VASP's perturbative term for the core's polarisation at N and O, which VASP finds with a GGA's potential in every method. It leaves out the frozen core's polarisation at La. No quadrupole coupling is given for La, as the field gradient there depends too much on the PAW file or on spin–orbit coupling. The calculation is scalar-relativistic, with no spin–orbit coupling, and so has no g shift and no orbital term. It has no vibrations either. Nuclear spins, moments and abundances are from EasySpin's table, after Stone (IAEA INDC(NDS)-0658 and 0650).", "lab_check": "For nuclei other than transition-metal guests' own, the method passed its check against 73 measured couplings of 45 centres: HSE06's median error in a coupling's size was 7%, with 65 within 30%. DD-PBE0's was 7%, r²SCAN's 10% and PBEsol's 19%. HSE06's median error in 16 measured quadrupole couplings' sizes was 8%, and 58 of 71 centres had the point group of their source's model. Signs weren't checked, and many of the measured values were read from abstracts or from others' tables. Another 8 measured centres have no finished calculation.", "known_error": "In tests in HSE06 on a few centres, the largest coupling of the atom with the most spin changed by up to 7% in a cell twice as large (5 centres, in SiC, AlN, Si₃N₄ and HfO₂), by up to 3% with a higher cutoff and finer grids (9 centres), and by under 1% when relaxed further (10). In the first two of those tests, weaker couplings changed by up to 11% and 6%. All of those were at the Γ point. For five more centres in smaller cells of InGaZnO₄, In₂O₃ and ZnO, three of them at a mean-value point, the higher cutoff and finer grids changed none by over 4%. In narrower gaps the spin reaches further, and the errors are larger: for Se⁺ in Si, in PBEsol, 512 sites on a mesh changed the nearest Si's coupling by about 20%, and a weaker one by over a factor of two. Each PAW file was tested on a few small radicals or free ions, against all-electron X2C in PySCF in the same functional, with the coupling's operator by our own code. Each isotope below has VASP's error in a for the worst test with s-like spin, and for the worst with pure p or d spin, whose a comes from polarisation alone, where there was such a test. Those errors are percentages of the all-electron HSE06 value, and a positive one lies on the side away from zero. With p or d spin, much of r²SCAN's and PBEsol's difference from HSE06 in a is this error in the core's treatment, so b and the atoms' spins compare the functionals more fairly. The field gradients weren't tested in that way. Quadrupole couplings of B, Zn, Ga, Ge and In may be somewhat off. Searching 61 defects again, with three times the random moves, found a lower state at 7 of their 183 stable charges (4%).", "definitions": "Couplings are for H = S·A·I, with the state's whole spin S, and include the sign of the isotope's magnetic moment. The isotropic part a is the contact term. The axial part b is half of the dipolar principal value of largest size, so an axial tensor has a + 2b along its axis and a − b across it. At g = 2, 28.0 MHz splits a line by 1 mT. Vzz is the electric field gradient's principal value of largest size, and η is |Vxx − Vyy|/|Vzz|. In the methods other than HSE06, b and Vzz are from the principal values whose axes lie nearest to HSE06's. An atom's spin is the net spin, in electrons, of all the space that is nearer to it than to any other atom, so a vacancy's is shared among its neighbours. The parts by angular momentum are those within its PAW sphere, which misses much of a diffuse orbital and can take in some of a neighbour's. Places are in Å from the defect's middle. They and the axes are in the Cartesian frame of the primitive cell below. A small v is a vacancy.", "structure_in_HSE06": {"in_words": "One N lies between the sites, with 2 O at 1.36 to 1.37 Å and 3 La at 2.96 to 3.26 Å. A 7-fold site of La is empty, 1.33 Å from the N. A 4-fold site of O is empty, 2.22 Å from the N. The two empty sites are 2.37 Å apart.", "atoms_as_element_x_y_z_spin": ["N 0.56 -0.59 0.45 0.66", "O 1.30 -1.70 0.23 0.16", "O -0.15 -0.77 1.61 0.13", "La 1.81 2.52 -0.63 0.00", "La -2.40 2.59 -0.65 0.00", "O -2.46 -2.10 0.17 0.00", "O -0.28 3.25 -1.79 0.00", "O -2.09 2.46 1.74 0.00", "O 1.57 2.48 1.78 0.00", "La -0.27 1.47 2.83 0.00", "La 1.75 -2.02 2.76 0.00", "O -0.24 -3.48 -2.13 0.00", "O -2.53 0.55 -2.12 0.00", "O 2.05 0.47 -2.11 0.00", "La 3.63 -0.76 -0.56 0.00", "O 3.60 -0.87 1.88 0.00", "O -0.30 -0.83 -4.15 0.00", "La -0.34 1.43 -3.53 0.00", "La 1.66 -1.97 -3.51 0.00", "La -2.24 -1.98 -3.49 0.00", "La -2.26 -1.98 2.46 0.01", "O 3.75 1.46 0.19 0.00"]}, "spin_on_all_atoms_by_element": {"HSE06": {"La": 0.02, "N": 0.66, "O": 0.32}, "DD-PBE0": {"La": 0.02, "N": 0.66, "O": 0.32}, "r²SCAN": {"La": 0.03, "N": 0.64, "O": 0.33}, "PBEsol": {"La": 0.05, "N": 0.59, "O": 0.36}}, "isotopes": {"¹⁴N": {"I": "1", "γ/2π_MHz/T": 3.078, "Q_barn": 0.02044, "natural_abundance_percent": 99.632, "tests_on_radicals": {"with s-like spin": {"all_electron_a_in_HSE06_MHz": 127, "VASP's_error_percent": {"HSE06": 2, "r²SCAN": 13, "PBEsol": 5}}, "with pure p spin": {"all_electron_a_in_HSE06_MHz": 26.2, "VASP's_error_percent": {"HSE06": 6, "r²SCAN": 67, "PBEsol": 22}}, "VASP's_error_in_b_in_HSE06_percent": 3}}, "¹⁷O": {"I": "5/2", "γ/2π_MHz/T": -5.774, "Q_barn": -0.0256, "natural_abundance_percent": 0.038, "tests_on_radicals": {"with s-like spin": {"all_electron_a_in_HSE06_MHz": -275, "VASP's_error_percent": {"HSE06": 3, "r²SCAN": 15, "PBEsol": 6}}, "with pure p spin": {"all_electron_a_in_HSE06_MHz": -58.8, "VASP's_error_percent": {"HSE06": 5, "r²SCAN": 69, "PBEsol": 19}}, "VASP's_error_in_b_in_HSE06_percent": 2}}, "¹³⁹La": {"I": "7/2", "γ/2π_MHz/T": 6.061, "Q_barn": 0.2, "natural_abundance_percent": 99.91, "tests_on_radicals": {"with pure d spin": "none", "with s-like spin": {"all_electron_a_in_HSE06_MHz": 2920, "VASP's_error_percent": {"HSE06": -8, "r²SCAN": -11, "PBEsol": -17}}, "VASP's_error_in_b_in_HSE06_percent": -2}}}, "about_the_shells": "No symmetry was imposed on the runs. The approximate point group has those of the crystal's operations that keep the nearby atoms within 0.07 Å (0.2 Å in a flexible network, if its bonds match), and the main spins and their couplings within 15%, in HSE06 or on a mesh if one was run. Spins and tensors are averaged over it, since the supercell and its k-point often have less symmetry than the defect. Where they split like nuclei by more than that, the group found is too low. A shell is the nuclei of one element that lie about as far from the defect's middle and whose principal values match within about 5% of the largest, by symmetry or by chance. Its values are their mean, and its place, neighbours and axis are those of one of them. Only the defect's own atoms, those with the most spin and the most strongly coupled are given, and none that lies nearly as close to the defect's image in the next cell. The values are for one frozen structure, whose spin can be gathered on fewer atoms than ESR finds. A real centre that hops or tunnels between like distortions shows their average, and one on another of the host's sites may differ.", "approximate_point_group": "C1", "shells": [{"nucleus": "¹⁴N", "count": 1, "role": "the defect's own and the one with the most spin in HSE06", "place_Å": "0.56 -0.59 0.45", "neighbours": "2 O at 1.36 to 1.37 Å and 3 La at 2.96 to 3.26 Å", "spin_on_each_atom": {"HSE06": 0.662, "DD-PBE0": 0.657, "r²SCAN": 0.642, "PBEsol": 0.59}, "spin_in_its_sphere_in_HSE06": {"s": 0.022, "p": 0.468}, "isotropic_a_MHz": {"HSE06": 41.1, "DD-PBE0": 39.3, "r²SCAN": 58.0, "PBEsol": 24.4}, "core's_part_of_a_in_HSE06_MHz": -39.0, "axial_b_MHz": {"HSE06": 39.8, "DD-PBE0": 39.5, "r²SCAN": 39.6, "PBEsol": 34.3}, "principal_values_in_HSE06_MHz": [121, 2.27, 0.31], "axis_of_b_in_HSE06": "0.75 0.36 0.55", "quadrupole_coupling_eQVzz/h_MHz": {"HSE06": 4.98, "DD-PBE0": 4.97, "r²SCAN": 4.92, "PBEsol": 4.76}, "η_in_HSE06": 0.37}, {"nucleus": "¹⁷O", "count": 1, "place_Å": "1.30 -1.70 0.23", "from_the_nearest_atom_with_the_most_spin_Å": 1.36, "neighbours": "1 N at 1.36 Å and 3 La at 2.59 to 2.67 Å", "spin_on_each_atom": {"HSE06": 0.163, "DD-PBE0": 0.164, "r²SCAN": 0.165, "PBEsol": 0.174}, "spin_in_its_sphere_in_HSE06": {"s": 0.003, "p": 0.121}, "isotropic_a_MHz": {"HSE06": -18.2, "DD-PBE0": -17.0, "r²SCAN": -27.3, "PBEsol": -6.88}, "core's_part_of_a_in_HSE06_MHz": 22.4, "axial_b_MHz": {"HSE06": -29.2, "DD-PBE0": -29.1, "r²SCAN": -28.7, "PBEsol": -28.0}, "principal_values_in_HSE06_MHz": [-76.5, 12.2, 9.75], "axis_of_b_in_HSE06": "0.73 0.36 0.58", "quadrupole_coupling_eQVzz/h_MHz": {"HSE06": -11.5, "DD-PBE0": -11.5, "r²SCAN": -11.3, "PBEsol": -10.6}, "η_in_HSE06": 0.34}, {"nucleus": "¹⁷O", "count": 1, "place_Å": "-0.15 -0.77 1.61", "from_the_nearest_atom_with_the_most_spin_Å": 1.37, "neighbours": "1 N at 1.37 Å and 3 La at 2.55 to 2.58 Å", "spin_on_each_atom": {"HSE06": 0.134, "DD-PBE0": 0.135, "r²SCAN": 0.138, "PBEsol": 0.146}, "spin_in_its_sphere_in_HSE06": {"s": 0.002, "p": 0.099}, "isotropic_a_MHz": {"HSE06": -14.7, "DD-PBE0": -13.8, "r²SCAN": -23.1, "PBEsol": -5.11}, "core's_part_of_a_in_HSE06_MHz": 18.6, "axial_b_MHz": {"HSE06": -24.8, "DD-PBE0": -24.8, "r²SCAN": -24.8, "PBEsol": -24.4}, "principal_values_in_HSE06_MHz": [-64.4, 11.2, 9.01], "axis_of_b_in_HSE06": "0.76 0.34 0.55", "quadrupole_coupling_eQVzz/h_MHz": {"HSE06": -11.3, "DD-PBE0": -11.3, "r²SCAN": -11.1, "PBEsol": -10.4}, "η_in_HSE06": 0.26}, {"nucleus": "¹³⁹La", "count": 1, "place_Å": "1.75 -2.02 2.76", "from_the_nearest_atom_with_the_most_spin_Å": 2.96, "neighbours": "7 O at 2.35 to 2.61 Å and 1 N at 2.96 Å", "spin_on_each_atom": {"HSE06": 0.003, "DD-PBE0": 0.003, "r²SCAN": 0.005, "PBEsol": 0.01}, "spin_in_its_sphere_in_HSE06": {"f": 0.001}, "isotropic_a_MHz": {"HSE06": 25.4, "DD-PBE0": 26.0, "r²SCAN": 24.9, "PBEsol": 32.3}, "axial_b_MHz": {"HSE06": 1.71, "DD-PBE0": 1.73, "r²SCAN": 1.53, "PBEsol": 2.09}, "principal_values_in_HSE06_MHz": [28.8, 24.9, 22.4], "axis_of_b_in_HSE06": "0.53 -0.22 0.82"}, {"nucleus": "¹³⁹La", "count": 1, "place_Å": "-2.26 -1.98 2.46", "from_the_nearest_atom_with_the_most_spin_Å": 3.73, "neighbours": "7 O at 2.30 to 2.78 Å", "spin_on_each_atom": {"HSE06": 0.006, "DD-PBE0": 0.006, "r²SCAN": 0.007, "PBEsol": 0.01}, "spin_in_its_sphere_in_HSE06": {"p": 0.001, "d": 0.003, "f": 0.001}, "isotropic_a_MHz": {"HSE06": 19.0, "DD-PBE0": 19.4, "r²SCAN": 22.4, "PBEsol": 23.0}, "axial_b_MHz": {"HSE06": 2.44, "DD-PBE0": 2.5, "r²SCAN": 2.53, "PBEsol": 2.99}, "principal_values_in_HSE06_MHz": [23.9, 16.8, 16.4], "axis_of_b_in_HSE06": "0.66 0.44 -0.61"}, {"nucleus": "¹³⁹La", "count": 1, "place_Å": "1.61 -4.24 -0.56", "from_the_nearest_atom_with_the_most_spin_Å": 3.93, "neighbours": "7 O at 2.36 to 2.67 Å", "spin_on_each_atom": {"HSE06": 0.005, "DD-PBE0": 0.005, "r²SCAN": 0.006, "PBEsol": 0.009}, "spin_in_its_sphere_in_HSE06": {"d": 0.002, "f": 0.001}, "isotropic_a_MHz": {"HSE06": 7.02, "DD-PBE0": 7.18, "r²SCAN": 8.01, "PBEsol": 8.21}, "axial_b_MHz": {"HSE06": 1.64, "DD-PBE0": 1.68, "r²SCAN": 1.83, "PBEsol": 2.06}, "principal_values_in_HSE06_MHz": [10.3, 5.52, 5.24], "axis_of_b_in_HSE06": "-0.68 0.74 0.03"}, {"nucleus": "¹³⁹La", "count": 1, "place_Å": "-0.27 1.47 2.83", "from_the_nearest_atom_with_the_most_spin_Å": 3.26, "neighbours": "6 O at 2.34 to 2.56 Å and 1 N at 3.26 Å", "spin_on_each_atom": {"HSE06": 0.002, "DD-PBE0": 0.003, "r²SCAN": 0.004, "PBEsol": 0.006}, "spin_in_its_sphere_in_HSE06": {"d": 0.001, "f": 0.001}, "isotropic_a_MHz": {"HSE06": -3.29, "DD-PBE0": -3.24, "r²SCAN": -3.51, "PBEsol": -2.12}, "axial_b_MHz": {"HSE06": 0.88, "DD-PBE0": 0.91, "r²SCAN": 0.99, "PBEsol": 1.22}, "principal_values_in_HSE06_MHz": [-4.36, -3.99, -1.52], "axis_of_b_in_HSE06": "-0.17 0.93 -0.33"}, {"nucleus": "¹³⁹La", "count": 1, "place_Å": "3.63 -0.76 -0.56", "from_the_nearest_atom_with_the_most_spin_Å": 3.24, "neighbours": "7 O at 2.35 to 2.68 Å and 1 N at 3.24 Å", "spin_on_each_atom": {"HSE06": 0.004, "DD-PBE0": 0.004, "r²SCAN": 0.005, "PBEsol": 0.009}, "spin_in_its_sphere_in_HSE06": {"d": 0.001, "f": 0.001}, "isotropic_a_MHz": {"HSE06": -1.78, "DD-PBE0": -1.57, "r²SCAN": -1.1, "PBEsol": 1.28}, "axial_b_MHz": {"HSE06": 1.12, "DD-PBE0": 1.15, "r²SCAN": 1.23, "PBEsol": 1.42}, "principal_values_in_HSE06_MHz": [-3.4, -2.41, 0.46], "axis_of_b_in_HSE06": "0.25 0.94 -0.23"}], "agreement_between_methods": {"about": "Each is against HSE06. The overlap is 1 − Σ|s − s′|/Σ(|s| + |s′|) over all atoms, and is 1 where their spins are the same. The counts and the mean are over the shells above that have a principal value of 5 MHz or more in HSE06, and the mean is of the changes' sizes, in the principal value whose axis lies nearest to that of HSE06's largest. DD-PBE0 has nearly HSE06's share of exact exchange in this host, so their agreement is little test.", "DD-PBE0": {"overlap_of_the_atoms'_spins": 0.99, "shells_with_the_same_sign_of_a": "6 of 6", "same_strongest_shell": true, "mean_change_in_the_largest_principal_value_percent": 2}, "r²SCAN": {"overlap_of_the_atoms'_spins": 0.98, "shells_with_the_same_sign_of_a": "6 of 6", "same_strongest_shell": true, "mean_change_in_the_largest_principal_value_percent": 11}, "PBEsol": {"overlap_of_the_atoms'_spins": 0.93, "shells_with_the_same_sign_of_a": "6 of 6", "same_strongest_shell": true, "mean_change_in_the_largest_principal_value_percent": 21}}, "host_crystal": {"space_group": "P-3m1", "primitive_cell_Å": ["3.9352 0.0000 0.0000", "-1.9676 3.4080 0.0000", "0.0000 0.0000 6.1270"], "supercell_matrix": [[2, 4, 0], [2, -2, 0], [-1, -2, -2]], "nearest_image_Å": 13.6}, "run_times": ["a rough start in PBEsol or PBEsol+U, an HSE06 relaxation, and the couplings in HSE06 and then in the three other methods, in VASP (119 atoms): 11,577 s on 16 vCPUs (AMD EPYC)."]}